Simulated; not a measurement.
{"formula": "LaNi4As2", "space_group": "R-3m", "property": "Bader charges", "method": {"name": "r²SCAN, with Bader's analysis of the density", "program": "our DFT code", "known_error": "In our tests on over 100 crystals, our DFT code's and VASP's mean charges of an element differed by 0.01 e in the median, and by about 0.3 e at most, in perchlorates, where our DFT code's match a calculation with all the electrons."}, "notes": ["Sites are numbered by element in the order of the structure's list, and are given only where an element's atoms differ by 0.05 e or more.", "A Bader charge is not an oxidation state: in a salt it's usually smaller, and in an alloy it also counts how the atoms share the space.", "Our own script averages the atoms' charges, and gives any maximum of the density on a bond between two like atoms of a non-metal or metalloid to those atoms.", "Electrons between the atoms, as in an electride, count as an atom's unless the density has a maximum there."], "structure": {"cell": {"a": 4.011, "c": 22.952}, "sites": [["La", "3a", 0, 0, 0], ["Ni", "6c", 0, 0, 0.1433], ["Ni", "6c", 0, 0, 0.4414], ["As", "6c", 0, 0, 0.2447]], "relaxed_in": "r²SCAN", "starting_structure": "a calculated one from the Alexandria database"}, "values": {"mean_charges_e": {"La": 1.5, "Ni": -0.02, "As": -0.7}, "charges_of_unlike_sites_e": {"Ni1": 0.05, "Ni2": -0.09}, "mean_basin_volumes_Å3": {"La": 21.7, "Ni": 11.9, "As": 18.7}}, "ground_state": {"method": "r²SCAN", "program": "our DFT code", "energy_above_hull_meV_per_atom": 62, "magnetic_order": "none"}, "run_times": {"this_property": ["Our DFT code, r²SCAN single point with Bader charges (7 atoms, 864 k-points): 30 s on 4 vCPUs (AMD EPYC)."]}}